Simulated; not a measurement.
{"material": "amorphous SiO₂/largely crystalline HfO₂ with an oxide layer of 75% Al and 25% Hg", "family": "dipole layers between amorphous silica and largely crystalline hafnia", "design": {"dopant": "Al", "codopant": "Hg", "share": 25}, "added_cations_1e14_per_cm2": {"Al": 5.44, "Hg": 1.81}, "method": "Learned potentials made this structure. NEP89 quenched the two films, and PET-MAD relaxed them, and then, with every mass set to 25 u, melted the middle of the stack at 5000 K, held it at 3200 K for 4.5 ps, cooled it to 1400 K in 9 ps and then to 100 K, and relaxed it. r²SCAN at 500 eV (PAW, Γ point, dipole correction) then relaxed it for up to 12 steps, towards 0.12 eV/Å. Atoms tagged 0 stayed where the potentials put them, and those tagged 2 moved as one body. The undoped stacks' and crystalline oxides' values were calculated beforehand in the DFT code, with the same PAW files. A threshold shift is the vacuum step of a blank, which is the same stack with a layer of HfO₂, less this stack's.", "check_against_measurements": "This method missed its check: for six elements, differences between mean shifts were 0.32 V off, where 0.25 was allowed and predicting no change gives 0.44. That supports a large change's direction, and not its size. The other quantities are unchecked. Measured with Al alone, in other stacks: +40 mV for each 10¹⁴/cm² (Suarez-Segovia et al., IEEE Electron Device Letters), and +0.12 V for 0.56 nm of its oxide (Zheng et al., IEEE Transactions on Electron Devices, 2022). No measured shift was compared for Hg.", "limits": "There is no silicon channel, gate metal or fixed charge, and the layer was put at the interface by hand. The potentials have no explicit long-range electrostatics. PET-MAD's energies favour large dipoles more than r²SCAN's do, so it probably exaggerates differences between layers. The slab's free faces can set its gap. The melt's height is fixed by an assumed volume for each oxide, which the added thickness mostly repeats.", "note": "This is one small glass. Its step scatters from glass to glass by 0.6 to 1.2 V, depending on the layer, so only the mean of many is a prediction. A state's shares are as the DFT code divides it among the atoms, and another division would give other shares.", "zero_of_the_shifts": "The blank only adds HfO₂ to HfO₂, which should shift nothing, yet its vacuum step lies 0.26 ± 0.05 V from that of the stack with no layer, for an unknown cause. So the zero of these shifts is unsure by about that much, and those from the blank were mostly more negative than the measured ones.", "threshold_shift_of_all_cells_V": {"mean": -0.363, "standard_error": 0.088, "cells": 101, "mean_from_the_stack_with_no_layer": -0.082}, "r2SCAN": {"vacuum_step_hafnia_less_silica_eV": -1.676, "slab_gap_eV": 1.682, "highest_filled_state_shares": {"O": 0.95, "Si": 0.0, "Hf": 0.05, "Hg": 0.0, "Al": 0.0}, "lowest_empty_state_shares": {"O": 0.44, "Si": 0.01, "Hf": 0.03, "Hg": 0.51, "Al": 0.01}, "threshold_shift_V": 0.66, "largest_force_left_eV_per_angstrom": 0.091, "dopants": {"Al": {"effective_coordination_number": 3.86, "oxygen_bond_angstrom": 1.769, "share_of_its_oxygens_on_Si": 0.57, "share_of_its_oxygens_on_Hf": 0.43}, "Hg": {"effective_coordination_number": 3.15, "oxygen_bond_angstrom": 2.261, "share_of_its_oxygens_on_Si": 0.25, "share_of_its_oxygens_on_Hf": 0.62}}, "Si_O_Si_bridges": 41, "oxygens_on_one_Si": 14, "O_O_bonds": 0}, "structure_from_the_learned_potentials": {"cell_angstrom": [10.5, 10.5, 29.0], "elements": "O Si O O O Si Si Si Si O O Si O O O O Si O O O O O O Si O Si O O O O O Si O O O O Si O O Si O O Si O Si Si O O O Si Si Si Si O Si Si O Si O O O Si Si O O O O O O O O O O Hf O O O Hf Hf Hf O O O Hf O O O O Hf Hf Hf Hf O Hf Hf O O O O O Hf Hf O O O Hf Hf Hf O O O O O O O Hf O O O O O O O Hf O O Hf Hf Hf O O Hf O O O O Hf O O O O O O Hf O O Hg O O O Al O O Al Al O Hg Al O O O Al Al", "tags": "1001110111111100000110001101011101111010101110000101000111010000011100012222111221212111111121221122212122212222111211122112121221112211221122121111111111111111111", "positions_angstrom": [[6.52, 8.812, 13.881], [4.524, 10.298, 6.022], [1.972, 4.996, 6.568], [3.272, 10.364, 10.137], [0.745, 3.941, 9.733], [3.855, 2.756, 12.087], [3.104, 3.962, 7.138], [0.361, 5.107, 10.862], [7.726, 9.648, 13.071], [0.584, 8.42, 10.828], [0.483, 6.952, 13.439], [5.17, 8.046, 13.19], [4.631, 1.321, 11.876], [7.098, 5.374, 15.81], [4.598, 0.019, 7.66], [3.506, 0.895, 5.359], [0.924, 6.164, 7.033], [7.426, 4.479, 6.415], [9.435, 8.549, 8.732], [2.004, 5.505, 10.948], [7.104, 0.226, 11.981], [1.912, 10.171, 6.964], [0.801, 6.593, 8.602], [9.848, 1.529, 6.366], [0.425, 9.828, 13.536], [0.204, 5.402, 13.713], [3.828, 8.836, 5.798], [5.464, 3.426, 16.017], [4.62, 3.964, 6.471], [2.937, 2.631, 13.428], [8.76, 8.638, 12.431], [10.421, 7.566, 9.643], [3.237, 8.404, 8.317], [4.817, 4.056, 12.162], [7.081, 4.326, 13.288], [6.926, 5.11, 10.841], [4.602, 10.368, 11.135], [7.57, 10.186, 7.615], [4.362, 5.8, 15.692], [2.565, 8.672, 6.842], [9.284, 1.511, 12.177], [9.697, 3.078, 6.773], [5.553, 4.99, 16.348], [5.632, 6.586, 12.642], [6.108, 5.043, 12.254], [2.15, 1.126, 6.242], [9.974, 0.565, 7.68], [9.91, 5.659, 6.649], [6.497, 2.114, 7.002], [2.382, 4.248, 9.937], [7.138, 0.727, 6.432], [8.144, 1.222, 11.103], [8.919, 4.444, 7.121], [8.658, 4.427, 8.74], [4.135, 9.626, 8.945], [7.336, 4.06, 9.68], [5.5, 9.686, 9.88], [1.746, 2.919, 14.546], [6.092, 4.233, 8.617], [4.619, 9.148, 12.166], [2.488, 2.455, 7.138], [8.942, 10.105, 8.498], [6.124, 3.7, 7.074], [1.508, 7.546, 6.359], [8.492, 1.073, 5.587], [7.506, 2.572, 10.395], [8.705, 0.287, 9.921], [9.795, 6.276, 10.476], [3.309, 4.565, 8.604], [6.03, 0.002, 5.486], [0.724, 1.404, 5.509], [3.003, 2.989, 10.729], [3.694, 2.71, 21.823], [5.445, 3.826, 22.104], [0.198, 5.236, 21.622], [5.438, 5.197, 23.573], [7.34, 6.812, 19.252], [7.294, 0.183, 19.477], [7.151, 4.76, 19.368], [7.197, 1.243, 23.214], [7.195, 10.486, 21.632], [9.012, 9.253, 19.951], [1.944, 10.447, 23.586], [5.497, 1.902, 17.3], [7.192, 7.96, 21.815], [7.261, 9.106, 18.135], [0.141, 6.948, 19.434], [8.573, 2.816, 15.612], [9.038, 7.795, 18.41], [3.69, 0.315, 19.492], [0.253, 4.935, 19.281], [3.627, 4.88, 19.305], [3.683, 5.237, 21.623], [9.03, 2.349, 17.454], [8.948, 3.825, 22.107], [8.941, 5.2, 23.574], [2.105, 9.31, 19.841], [5.568, 5.494, 17.935], [8.95, 10.447, 23.584], [5.445, 10.448, 23.587], [5.442, 9.078, 22.114], [5.664, 7.715, 18.59], [3.692, 10.486, 21.63], [5.575, 1.289, 19.404], [0.197, 2.71, 21.825], [3.688, 6.488, 23.208], [1.945, 3.827, 22.111], [0.179, 0.087, 19.18], [0.196, 10.488, 21.626], [0.191, 7.962, 21.818], [5.448, 2.39, 23.634], [1.937, 7.64, 23.638], [0.326, 3.35, 17.91], [2.577, 8.067, 16.716], [1.928, 4.019, 20.066], [3.696, 1.241, 23.214], [8.982, 1.283, 19.437], [8.979, 4.143, 19.978], [5.331, 9.247, 19.916], [1.948, 2.39, 23.641], [5.443, 7.638, 23.636], [10.285, 0.771, 17.296], [5.41, 4.132, 20.077], [7.19, 6.49, 23.203], [0.472, 1.997, 14.287], [7.188, 5.236, 21.618], [1.915, 7.642, 18.53], [8.943, 9.078, 22.11], [0.197, 1.239, 23.214], [3.847, 7.024, 19.181], [1.337, 4.514, 14.474], [7.001, 9.671, 16.072], [7.199, 2.711, 21.82], [8.938, 7.64, 23.635], [8.366, 10.445, 14.394], [9.235, 5.784, 17.675], [1.941, 9.078, 22.111], [3.69, 7.961, 21.824], [2.314, 2.468, 16.003], [1.969, 5.639, 18.211], [1.942, 5.198, 23.585], [8.946, 2.391, 23.641], [7.358, 0.837, 17.33], [0.191, 6.492, 23.208], [5.614, 0.535, 15.624], [3.67, 3.197, 18.168], [0.929, 9.696, 15.729], [4.011, 0.422, 17.594], [10.361, 4.6, 12.324], [0.267, 8.901, 17.903], [0.018, 8.397, 12.51], [7.208, 3.222, 18.096], [8.507, 7.947, 16.311], [1.999, 2.611, 17.744], [3.97, 7.468, 15.855], [1.887, 1.286, 19.032], [3.432, 0.127, 15.23], [7.924, 4.114, 14.721], [3.994, 8.074, 14.263], [9.336, 5.35, 14.695], [5.443, 8.237, 16.636], [8.643, 6.229, 16.081], [9.932, 0.821, 13.628]]}, "structure_after_r2SCAN": {"cell_angstrom": [10.5, 10.5, 29.0], "elements": "O Si O O O Si Si Si Si O O Si O O O O Si O O O O O O Si O Si O O O O O Si O O O O Si O O Si O O Si O Si Si O O O Si Si Si Si O Si Si O Si O O O Si Si O O O O O O O O O O Hf O O O Hf Hf Hf O O O Hf O O O O Hf Hf Hf Hf O Hf Hf O O O O O Hf Hf O O O Hf Hf Hf O O O O O O O Hf O O O O O O O Hf O O Hf Hf Hf O O Hf O O O O Hf O O O O O O Hf O O Hg O O O Al O O Al Al O Hg Al O O O Al Al", "tags": "1001110111111100000110001101011101111010101110000101000111010000011100012222111221212111111121221122212122212222111211122112121221112211221122121111111111111111111", "positions_angstrom": [[6.748, 8.864, 13.836], [4.524, 10.298, 6.022], [1.972, 4.996, 6.568], [3.322, 10.38, 10.164], [0.797, 3.95, 9.757], [4.051, 2.796, 12.019], [3.104, 3.962, 7.138], [0.441, 5.145, 10.85], [7.937, 9.697, 13.017], [0.704, 8.446, 10.762], [0.766, 6.974, 13.392], [5.363, 8.168, 13.158], [4.854, 1.402, 11.712], [7.4, 5.517, 15.701], [4.598, 0.019, 7.66], [3.506, 0.895, 5.359], [0.924, 6.164, 7.033], [7.426, 4.479, 6.415], [9.435, 8.549, 8.732], [2.076, 5.552, 10.918], [7.27, 0.274, 11.989], [1.912, 10.171, 6.964], [0.801, 6.593, 8.602], [9.848, 1.529, 6.366], [0.645, 9.834, 13.547], [0.488, 5.416, 13.673], [3.828, 8.836, 5.798], [5.784, 3.568, 15.884], [4.62, 3.964, 6.471], [3.195, 2.563, 13.384], [8.988, 8.681, 12.418], [10.451, 7.587, 9.627], [3.237, 8.404, 8.317], [4.961, 4.123, 12.163], [7.266, 4.467, 13.239], [6.979, 5.195, 10.79], [4.714, 10.42, 11.064], [7.57, 10.186, 7.615], [4.67, 5.941, 15.57], [2.565, 8.672, 6.842], [9.459, 1.555, 12.111], [9.697, 3.078, 6.773], [5.867, 5.13, 16.226], [5.738, 6.677, 12.641], [6.234, 5.135, 12.232], [2.15, 1.126, 6.242], [9.974, 0.565, 7.68], [9.91, 5.659, 6.649], [6.497, 2.114, 7.002], [2.429, 4.264, 9.943], [7.138, 0.727, 6.432], [8.261, 1.286, 11.082], [8.919, 4.444, 7.121], [8.658, 4.427, 8.74], [4.135, 9.626, 8.945], [7.347, 4.089, 9.668], [5.543, 9.676, 9.824], [2.008, 2.898, 14.468], [6.092, 4.233, 8.617], [4.796, 9.264, 12.158], [2.488, 2.455, 7.138], [8.942, 10.105, 8.498], [6.124, 3.7, 7.074], [1.508, 7.546, 6.359], [8.492, 1.073, 5.587], [7.566, 2.629, 10.432], [8.746, 0.313, 9.911], [9.859, 6.316, 10.526], [3.309, 4.565, 8.604], [6.03, 0.002, 5.486], [0.724, 1.404, 5.509], [3.103, 3.044, 10.742], [4.063, 2.825, 21.67], [5.813, 3.941, 21.952], [0.566, 5.352, 21.47], [5.806, 5.312, 23.421], [7.679, 6.928, 19.128], [7.63, 0.312, 19.347], [7.511, 4.874, 19.238], [7.566, 1.358, 23.061], [7.564, 10.602, 21.479], [9.39, 9.369, 19.787], [2.312, 10.562, 23.433], [5.842, 2.058, 17.173], [7.561, 8.076, 21.662], [7.609, 9.214, 18.014], [0.49, 7.086, 19.279], [8.85, 2.908, 15.493], [9.358, 7.888, 18.298], [4.029, 0.482, 19.395], [0.614, 5.057, 19.142], [3.989, 4.994, 19.172], [4.052, 5.352, 21.47], [9.358, 2.476, 17.336], [9.317, 3.94, 21.954], [9.31, 5.315, 23.422], [2.439, 9.429, 19.694], [5.888, 5.612, 17.811], [9.319, 10.563, 23.431], [5.814, 10.563, 23.434], [5.811, 9.193, 21.962], [6.008, 7.841, 18.495], [4.06, 10.601, 21.478], [5.901, 1.419, 19.258], [0.566, 2.825, 21.672], [4.057, 6.603, 23.055], [2.314, 3.943, 21.958], [0.497, 0.222, 19.07], [0.565, 10.603, 21.474], [0.56, 8.077, 21.665], [5.817, 2.505, 23.481], [2.306, 7.756, 23.485], [0.683, 3.469, 17.756], [2.923, 8.288, 16.622], [2.29, 4.126, 19.9], [4.065, 1.356, 23.061], [9.312, 1.413, 19.337], [9.344, 4.246, 19.809], [5.693, 9.387, 19.777], [2.316, 2.505, 23.488], [5.811, 7.753, 23.483], [10.566, 0.871, 17.204], [5.764, 4.24, 19.922], [7.558, 6.606, 23.05], [0.718, 2.008, 14.201], [7.556, 5.351, 21.466], [2.272, 7.763, 18.414], [9.312, 9.193, 21.958], [0.566, 1.354, 23.062], [4.191, 7.142, 19.044], [1.628, 4.505, 14.415], [7.303, 9.793, 15.984], [7.568, 2.826, 21.668], [9.307, 7.755, 23.482], [8.614, 10.503, 14.329], [9.542, 5.883, 17.562], [2.309, 9.193, 21.958], [4.059, 8.076, 21.671], [2.598, 2.361, 15.904], [2.324, 5.767, 18.058], [2.31, 5.313, 23.432], [9.315, 2.506, 23.488], [7.684, 0.957, 17.218], [0.559, 6.607, 23.055], [5.915, 0.649, 15.522], [4.007, 3.289, 18.014], [0.75, 9.457, 15.601], [4.316, 0.522, 17.472], [10.532, 4.613, 12.332], [0.608, 8.994, 17.68], [0.232, 8.392, 12.454], [7.525, 3.34, 17.954], [8.873, 8.062, 16.178], [2.331, 2.697, 17.642], [4.289, 7.59, 15.815], [2.21, 1.413, 18.942], [3.747, 0.12, 15.335], [8.186, 4.214, 14.621], [4.209, 8.318, 14.272], [9.632, 5.4, 14.644], [5.767, 8.345, 16.551], [8.95, 6.333, 15.974], [10.135, 0.884, 13.546]]}, "run_times": ["melt and quench of 2 cells with the learned potential PET-MAD, 64 runs (163 atoms): 2,232 to 5,127 s each on 4 vCPUs (AMD EPYC, Intel Xeon).", "r²SCAN relaxation, 123 runs (163 atoms): 96 to 1,731 s each on 16 vCPUs (AMD EPYC, Intel Xeon).", "HSE06 single point, 3 runs (163 atoms): 412 to 767 s each on 16 vCPUs (AMD EPYC, Intel Xeon)."]}